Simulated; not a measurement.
{"formula": "Rb2ZrI4Br2", "space_group": "I4/mmm", "property": "orbital make-up of the electronic states", "method": {"name": "r²SCAN+rVV10, with Löwdin's projections of the states", "program": "our DFT code", "known_error": "In our tests on 61 crystals, our DFT code and VASP agreed within 0.05 eV on a centre and 1 point on a share nine times in ten, but another choice of orbitals often changes a share by 10 to 60% of itself, and typically moves a centre by 0.1 eV, or by 0.3 for an early metal's d and 0.7 for a metal's p."}, "notes": ["Our DFT code projects the states on free atoms' orbitals, made orthogonal by Löwdin's method, and our own script averages over energy, so counts and shares are approximate.", "A shell's centre is the mean energy of the middle 80% of its filled states, over all its element's atoms, and its marks are the means around their 10% and 90% points. Its count includes its share of the bonds, so a formally empty shell has one too.", "Energies are from the valence-band top, and states are counted down to −17 eV. A shell may have gaps between its marks, so its centre is a mean and needn't be a level. Weight in a distant band can pull a mark far out, and the centre too.", "The shares of the highest filled and the lowest empty state are means over any states that are degenerate with them. Those within 0.3 eV can differ, since a flatter band nearby can outweigh that state.", "The rest of the states lies in shells that aren't named, such as most elements' outer s, or in no orbital, as between the atoms. Most metals' empty p shells aren't projected on, so their neighbours' counts and shares take in part of that weight.", "These states are calculated without spin–orbit coupling, which would split Br 4p, I 5p and Rb 4p.", "The remaining notes are on the crystal's structure and ground state.", "The gap of a halide in r²SCAN+rVV10 is typically 25 to 35% too narrow, by our tests.", "With spin–orbit coupling a gap in r²SCAN+rVV10 is usually too narrow, so it needn't be nearer the real one than the gap without."], "values": {"filled_shells": {"Rb 4p": {"electrons_per_atom": 6.0, "centre_eV": -10.21, "lower_mark_eV": -10.2, "upper_mark_eV": -10.2}, "Zr 4d": {"electrons_per_atom": 2.6, "centre_eV": null, "lower_mark_eV": null, "upper_mark_eV": -1.7}, "I 5p": {"electrons_per_atom": 5.4, "centre_eV": -1.45, "lower_mark_eV": -2.8, "upper_mark_eV": -0.4}, "Br 4p": {"electrons_per_atom": 5.4, "centre_eV": -2.07, "lower_mark_eV": -3.3, "upper_mark_eV": -0.6}}, "shares_within_0.3_eV_of_the_valence_band_top_percent": {"I 5p": 92, "Br 4p": 7, "the rest": 1}, "shares_within_0.3_eV_of_the_conduction_band_bottom_percent": {"Zr 4d": 80, "I 5p": 13, "Br 4p": 2, "the rest": 6}, "shares_of_the_highest_filled_state_percent": {"I 5p": 100}, "shares_of_the_lowest_empty_state_percent": {"Zr 4d": 84, "I 5p": 8, "the rest": 7}}, "structure": {"cell": {"a": 8.174, "c": 10.544}, "sites": [["Rb", "4d", 0, 0.5, 0.25], ["Zr", "2a", 0, 0, 0], ["I", "8h", 0.249, 0.249, 0], ["Br", "4e", 0, 0, 0.246]], "relaxed_in": "r²SCAN+rVV10", "starting_structure": "a calculated one, made by putting other elements into a structure from the Materials Project or the Crystallography Open Database and relaxing it with the learned potential PET-OMat"}, "ground_state": {"method": "r²SCAN+rVV10", "program": "our DFT code", "energy_above_hull_meV_per_atom": 8, "magnetic_order": "none"}, "notes_on_the_results": {"notes": ["Part of Zr 4d lies far down, among the s bands, which pull its lower mark down to −8.3 eV, and can pull its centre too, which comes out at −2.68 eV, so neither is given as a value.", "The highest energy at which Rb 4p holds most of the states is −10.10 eV, and the next band begins 6.10 eV above that.", "The remaining notes are on the crystal's structure and ground state.", "Another structure of this formula, one from Alexandria in space group C2/m, lies 6 meV per atom below the crystal."]}, "run_times": {"this_property": ["Our DFT code, r²SCAN+rVV10 single point with density of states (9 atoms, 5×5×5 k-mesh, 10×10×10 k-mesh for the density of states): 12 s on 16 vCPUs (AMD EPYC)."]}}